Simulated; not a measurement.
{"formula": "Hf3Mo3AsP2", "space_group": "P-62m", "property": "Bader charges", "method": {"name": "r²SCAN, with Bader's analysis of the density", "program": "our DFT code", "known_error": "In our tests on over 100 crystals, our DFT code's and VASP's mean charges of an element differed by 0.01 e in the median, and by about 0.3 e at most, in perchlorates, where our DFT code's match a calculation with all the electrons."}, "notes": ["A Bader charge is not an oxidation state: in a salt it's usually smaller, and in an alloy it also counts how the atoms share the space.", "Our own script averages the atoms' charges, and gives any maximum of the density on a bond between two like atoms of a non-metal or metalloid to those atoms.", "Electrons between the atoms, as in an electride, count as an atom's unless the density has a maximum there.", "The values leave out spin–orbit coupling."], "values": {"mean_charges_e": {"Hf": 1.56, "Mo": -0.11, "As": -1.14, "P": -1.61}, "mean_basin_volumes_Å3": {"Hf": 13.2, "Mo": 17.1, "As": 16.5, "P": 18.7}}, "structure": {"cell": {"a": 6.951, "c": 3.46}, "sites": [["Hf", "3f", 0.4068, 0, 0], ["Mo", "3g", 0.7397, 0, 0.5], ["As", "1a", 0, 0, 0], ["P", "2d", "1/3", "2/3", 0.5]], "relaxed_in": "r²SCAN", "starting_structure": "a calculated one from the Open Quantum Materials Database"}, "ground_state": {"method": "r²SCAN", "program": "our DFT code", "energy_above_hull_meV_per_atom": 76, "magnetic_order": "none"}, "run_times": {"this_property": ["Our DFT code, r²SCAN single point with Bader charges (9 atoms, 686 k-points): 39 s on 4 vCPUs (AMD EPYC)."]}}